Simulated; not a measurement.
{"material": "Pt₃In on Ge(110)", "family": "metallic compounds on silicon and germanium", "design": {"semiconductor": "Ge", "face": "(110)", "contact": "Pt3In"}, "name": "Pt₃In on Ge(110)", "semiconductor": "Ge", "semiconductor_face": "(110)", "contact": "Pt3In", "contact_structure": "relaxed from COD 9009698", "contact_space_group": "Pm-3m", "spin": "none, so any magnetic order is left out", "terminating_element": null, "segregated_element": null, "method": "Periodic cells of alternating semiconductor and contact, each with two interfaces and its own orientation of the contact, which takes the strain. The learned potential PET-MAD chose each cell's endings and arrangement. Our DFT code then relaxed all but the semiconductor's middle in r²SCAN (PAW, 480 eV). A barrier joins r²SCAN's Fermi level to the bulk's HSE06 band edges through the electrostatic potential in that middle, with spin–orbit coupling in the valence edge. It and the interface energy are means of the cell's two interfaces. The interface energy is against the bulk semiconductor and the strained contact, whose strain energy is the learned potential's, at the chemical potentials given, which are in the middle of any range that is left free, and against the pure element for any added atoms. That with no reservoir has each cell at the potentials that favour it least, of those that the two crystals allow. A relaxation has settled once its forces are under 0.12 eV/Å and the next step promises under 0.03 eV, or once they are under 0.35 eV/Å and two steps have gained under 0.03 eV.", "check_against_measurements": {"summary": "This method failed its comparison with measurements on such contacts. Against published barriers of 12 compound contacts on Si and Ge, half of them sputtered nitrides and most with one reading, it was 0.30 eV off (root mean square). The difference between two contacts was 0.36 eV off, which is worse than the 0.26 eV of predicting none, and had the right sign in only 7 of 18 pairs that differ by 0.2 eV or more. Three of the nitrides, including the worst miss, had an amorphous layer at the interface, which the calculation lacks, but it fails without them too. SiGe and interface energies are unchecked. So these values are this method's, and aren't known to be a real contact's.", "properties": {}}, "known_limit": "In the comparison with measurements, six of the seven contacts on Ge whose electron barriers were calculated under 0.35 eV measure 0.49 to 0.60 eV. So a low calculated electron barrier on Ge, or a high one for holes, is probably not a real contact's.", "notes": ["every interface is clean and at 0 K; the search lets the outer 3 to 4 Å of each crystal mix, which for a reactive metal can take up most or all of the contact, as that may be only 11 Å thick", "the search is short and can miss the lowest arrangement, and the barriers have no image lowering or band bending", "the k-mesh is shifted to leave out the zone's centre, so states at a band's very edge aren't sampled; a negative barrier means that the Fermi level lies in the band, and its size is rough", "VASP supplied the band edges' small steps from the k-mesh to the true extrema, and the spin–orbit shift"], "caution": "Some of these results are doubtful; see the notes after them.", "electron_barrier_eV": 0.64, "hole_barrier_eV": 0.01, "hse06_band_gap_eV": 0.65, "interface_energy_J_per_m2": -0.09, "interface_energy_with_no_reservoir_J_per_m2": 0.18, "values_are": "means over the cells", "cells_without_a_result": 0, "barrier_standard_error_eV": 0.08, "barrier_standard_error_is": "from the 0.14 eV by which such a contact's cells usually scatter", "chemical_potentials_against_the_elements_eV": {"Ge": 0.0, "Pt": -0.29, "In": -0.87}, "cells": [{"contact_face": "(110)", "contact_strains_percent": [-0.0, -0.0], "area_angstrom2": 68.3, "formula": "Ge90In12Pt44", "electron_barrier_eV": 0.66, "hole_barrier_eV": -0.0, "interface_energy_J_per_m2": -0.18, "rough_electron_barriers_at_the_semiconductors_upper_and_lower_faces_from_the_field_in_its_middle_eV": [0.53, 0.78], "k_mesh": [4, 4, 1], "largest_force_eV_per_angstrom": 0.111, "relaxation_settled": true, "thickest_mixed_layer_angstrom": 4.9, "contact_atoms": 56, "contact_atoms_over_3.6_angstrom_from_the_semiconductors": 22, "structure_from_the_learned_potential": {"lattice_angstrom": [[4.013, 5.676, 0.0], [-8.027, 5.676, 0.0], [4.983, -0.21, 43.257]], "species": ["Pt", "Pt", "Pt", "Pt", "Pt", "Pt", "Pt", "Pt", "Pt", "In", "In", "In", "Ge", "Pt", "Pt", "Pt", "Pt", "Ge", "Ge", "Ge", "Pt", "Ge", "Ge", "Ge", "Pt", "Pt", "Ge", "Ge", "Ge", "Ge", "Ge", "Pt", "Ge", "Ge", "Ge", "Ge", "Ge", "Ge", "Ge", "Ge", "Ge", "Ge", "Ge", "Ge", "Ge", "Ge", "Ge", "Ge", "Ge", "Ge", "Ge", "Ge", "Ge", "Ge", "Ge", "Ge", "Ge", "Ge", "Ge", "Ge", "Ge", "Ge", "Ge", "Ge", "Ge", "Ge", "Ge", "Ge", "Ge", "Ge", "Ge", "Ge", "Ge", "Ge", "Ge", "Ge", "Ge", "Ge", "Ge", "Ge", "Ge", "Ge", "Ge", "Ge", "Ge", "Ge", "Ge", "Ge", "Ge", "Ge", "Ge", "Ge", "Ge", "Ge", "Ge", "Ge", "Ge", "Ge", "Ge", "Ge", "Ge", "Ge", "Ge", "Ge", "Pt", "Ge", "Ge", "Pt", "Pt", "Pt", "Pt", "Pt", "Ge", "Ge", "Ge", "Ge", "In", "Pt", "In", "Pt", "Pt", "In", "Pt", "Pt", "Pt", "Pt", "Pt", "Pt", "Pt", "Pt", "Pt", "In", "In", "In", "Pt", "Pt", "Pt", "Pt", "Pt", "Pt", "Pt", "Pt", "Pt", "In", "In", "In"], "cartesian_positions_angstrom": [[-0.635, 1.126, -19.014], [-5.927, 7.745, -19.035], [-3.353, 8.837, -19.043], [-4.61, 4.131, -19.001], [-1.964, 4.957, -18.937], [0.747, 5.959, -18.923], [-1.363, 7.547, -17.717], [0.11, 3.406, -17.624], [-6.642, 5.427, -17.577], [2.715, 4.447, -17.542], [-3.912, 6.365, -17.543], [-2.675, 2.67, -17.402], [-0.649, 5.51, -16.807], [-0.763, 1.148, -16.234], [-5.886, 7.771, -16.113], [-3.204, 8.69, -15.961], [-4.631, 3.942, -15.942], [-6.583, 5.385, -15.14], [0.218, 3.097, -14.944], [1.787, 5.875, -14.531], [-0.64, 5.416, -14.363], [-1.348, 7.833, -14.336], [-4.203, 7.199, -14.274], [-3.124, 4.866, -14.266], [-5.223, 9.327, -13.712], [-0.018, 0.846, -13.478], [-1.873, 2.047, -12.275], [1.2, 2.62, -12.145], [-3.657, 10.187, -12.068], [-1.532, 8.859, -12.04], [-0.604, 4.451, -12.011], [-3.221, 4.028, -11.956], [-3.938, 5.723, -10.302], [-1.989, 7.281, -10.122], [-6.062, 7.068, -10.087], [-0.102, 5.717, -9.975], [2.006, 6.941, -9.967], [-3.998, 11.244, -9.89], [-3.997, 4.375, -8.134], [-6.032, 8.482, -8.058], [-2.056, 2.834, -8.05], [-1.948, 8.546, -8.022], [-0.035, 4.229, -8.026], [-3.999, 9.85, -7.937], [-2.007, 7.095, -6.02], [-6.02, 7.095, -6.02], [2.007, 7.095, -6.02], [-4.013, 5.676, -6.02], [-8.027, 5.676, -6.02], [0.0, 5.676, -6.02], [-4.013, 4.257, -4.013], [-4.013, 9.932, -4.013], [0.0, 4.257, -4.013], [-2.007, 8.514, -4.013], [-6.02, 8.514, -4.013], [-2.007, 2.838, -4.013], [-2.007, 7.095, -2.007], [-6.02, 7.095, -2.007], [2.007, 7.095, -2.007], [-4.013, 5.676, -2.007], [-8.027, 5.676, -2.007], [0.0, 5.676, -2.007], [-4.013, 4.257, 0.0], [-4.013, 9.932, 0.0], [0.0, 4.257, 0.0], [-2.007, 8.514, 0.0], [-6.02, 8.514, 0.0], [-2.007, 2.838, 0.0], [-2.007, 7.095, 2.007], [-6.02, 7.095, 2.007], [2.007, 7.095, 2.007], [-4.013, 5.676, 2.007], [-8.027, 5.676, 2.007], [0.0, 5.676, 2.007], [-4.013, 4.257, 4.013], [-4.013, 9.932, 4.013], [0.0, 4.257, 4.013], [-2.007, 8.514, 4.013], [-6.02, 8.514, 4.013], [-2.007, 2.838, 4.013], [-2.007, 7.095, 6.02], [-6.02, 7.095, 6.02], [2.007, 7.095, 6.02], [-4.013, 5.676, 6.02], [-8.027, 5.676, 6.02], [0.0, 5.676, 6.02], [-2.018, 8.514, 8.001], [-4.029, 9.922, 8.008], [-4.023, 4.247, 8.012], [-2.002, 2.857, 8.028], [0.018, 4.278, 8.082], [-6.02, 8.488, 8.105], [-0.005, 0.024, 9.963], [-2.049, 7.065, 9.971], [-4.022, 5.588, 10.052], [-1.971, 1.486, 10.071], [0.018, 5.746, 10.084], [-6.003, 7.045, 10.153], [-2.027, 8.514, 11.938], [-3.92, 10.082, 12.024], [-1.994, 2.896, 12.111], [-4.049, 4.266, 12.163], [-0.078, 4.539, 12.27], [-6.13, 7.402, 12.696], [2.136, 4.078, 13.41], [-2.194, 6.842, 13.732], [2.094, 6.716, 13.831], [-4.467, 5.949, 13.924], [-7.558, 5.854, 13.997], [-0.336, 2.848, 14.376], [-0.149, 5.743, 14.488], [-2.056, 9.238, 14.808], [-4.371, 8.334, 14.871], [-0.28, 7.886, 15.95], [-5.893, 5.982, 15.976], [1.084, 3.984, 16.022], [-0.512, 1.48, 16.903], [-4.234, 4.424, 16.941], [-1.708, 5.18, 17.007], [-5.484, 8.126, 17.142], [0.997, 6.159, 17.13], [-2.986, 9.044, 17.333], [-6.414, 5.8, 18.46], [-1.026, 7.577, 18.455], [0.312, 3.729, 18.467], [-2.35, 2.886, 18.504], [3.01, 4.847, 18.545], [-3.64, 6.601, 18.579], [-0.338, 1.479, 19.941], [-1.627, 5.22, 19.921], [-2.991, 9.039, 20.018], [1.01, 6.187, 19.977], [-4.36, 4.288, 19.928], [-5.657, 8.102, 20.021], [0.372, 3.831, 21.396], [-0.973, 7.592, 21.374], [-6.336, 5.752, 21.381], [3.044, 4.777, 21.424], [-2.334, 2.904, 21.38], [-3.654, 6.649, 21.428], [1.08, 6.22, 22.813], [-4.393, 4.285, 22.799], [-5.662, 8.086, 22.903], [-1.647, 5.242, 22.766], [-2.989, 9.026, 22.82], [-0.301, 1.482, 22.775]]}, "structure_relaxed_in_r2scan": {"lattice_angstrom": [[4.013, 5.676, 0.0], [-8.027, 5.676, 0.0], [4.999, -0.232, 43.282]], "species": ["Pt", "Pt", "Pt", "Pt", "Pt", "Pt", "Pt", "Pt", "Pt", "In", "In", "In", "Ge", "Pt", "Pt", "Pt", "Pt", "Ge", "Ge", "Ge", "Pt", "Ge", "Ge", "Ge", "Pt", "Pt", "Ge", "Ge", "Ge", "Ge", "Ge", "Pt", "Ge", "Ge", "Ge", "Ge", "Ge", "Ge", "Ge", "Ge", "Ge", "Ge", "Ge", "Ge", "Ge", "Ge", "Ge", "Ge", "Ge", "Ge", "Ge", "Ge", "Ge", "Ge", "Ge", "Ge", "Ge", "Ge", "Ge", "Ge", "Ge", "Ge", "Ge", "Ge", "Ge", "Ge", "Ge", "Ge", "Ge", "Ge", "Ge", "Ge", "Ge", "Ge", "Ge", "Ge", "Ge", "Ge", "Ge", "Ge", "Ge", "Ge", "Ge", "Ge", "Ge", "Ge", "Ge", "Ge", "Ge", "Ge", "Ge", "Ge", "Ge", "Ge", "Ge", "Ge", "Ge", "Ge", "Ge", "Ge", "Ge", "Ge", "Ge", "Ge", "Pt", "Ge", "Ge", "Pt", "Pt", "Pt", "Pt", "Pt", "Ge", "Ge", "Ge", "Ge", "In", "Pt", "In", "Pt", "Pt", "In", "Pt", "Pt", "Pt", "Pt", "Pt", "Pt", "Pt", "Pt", "Pt", "In", "In", "In", "Pt", "Pt", "Pt", "Pt", "Pt", "Pt", "Pt", "Pt", "Pt", "In", "In", "In"], "cartesian_positions_angstrom": [[-0.653, 1.147, -19.026], [-5.949, 7.764, -19.044], [-3.361, 8.853, -19.036], [-4.63, 4.141, -19.033], [-1.984, 4.975, -18.947], [0.712, 5.994, -18.949], [-1.372, 7.546, -17.769], [0.103, 3.457, -17.662], [-6.624, 5.444, -17.594], [2.711, 4.459, -17.57], [-3.923, 6.383, -17.566], [-2.684, 2.674, -17.458], [-0.664, 5.529, -16.794], [-0.761, 1.162, -16.275], [-5.898, 7.798, -16.124], [-3.199, 8.668, -15.96], [-4.609, 3.948, -15.955], [-6.617, 5.39, -15.161], [0.15, 3.075, -14.989], [1.793, 5.762, -14.632], [-0.644, 5.411, -14.364], [-1.316, 7.842, -14.386], [-4.262, 7.178, -14.283], [-3.12, 4.849, -14.253], [-5.224, 9.288, -13.698], [-0.118, 0.822, -13.501], [-1.799, 2.108, -12.181], [1.219, 2.538, -12.137], [-3.666, 10.205, -12.052], [-1.539, 8.854, -12.043], [-0.551, 4.458, -12.009], [-3.247, 4.006, -11.934], [-3.923, 5.712, -10.271], [-1.973, 7.277, -10.107], [-6.043, 7.058, -10.064], [-0.081, 5.717, -9.96], [2.028, 6.95, -9.902], [-3.985, 11.235, -9.857], [-3.987, 4.358, -8.111], [-6.028, 8.481, -8.042], [-2.039, 2.846, -8.02], [-1.947, 8.545, -8.009], [-0.018, 4.234, -8.015], [-3.996, 9.84, -7.916], [-2.007, 7.095, -6.02], [-6.02, 7.095, -6.02], [2.007, 7.095, -6.02], [-4.013, 5.676, -6.02], [-8.027, 5.676, -6.02], [0.0, 5.676, -6.02], [-4.013, 4.257, -4.013], [-4.013, 9.932, -4.013], [0.0, 4.257, -4.013], [-2.007, 8.514, -4.013], [-6.02, 8.514, -4.013], [-2.007, 2.838, -4.013], [-2.007, 7.095, -2.007], [-6.02, 7.095, -2.007], [2.007, 7.095, -2.007], [-4.013, 5.676, -2.007], [-8.027, 5.676, -2.007], [0.0, 5.676, -2.007], [-4.013, 4.257, 0.0], [-4.013, 9.932, 0.0], [0.0, 4.257, 0.0], [-2.007, 8.514, 0.0], [-6.02, 8.514, 0.0], [-2.007, 2.838, 0.0], [-2.007, 7.095, 2.007], [-6.02, 7.095, 2.007], [2.007, 7.095, 2.007], [-4.013, 5.676, 2.007], [-8.027, 5.676, 2.007], [0.0, 5.676, 2.007], [-4.013, 4.257, 4.013], [-4.013, 9.932, 4.013], [0.0, 4.257, 4.013], [-2.007, 8.514, 4.013], [-6.02, 8.514, 4.013], [-2.007, 2.838, 4.013], [-2.007, 7.095, 6.02], [-6.02, 7.095, 6.02], [2.007, 7.095, 6.02], [-4.013, 5.676, 6.02], [-8.027, 5.676, 6.02], [0.0, 5.676, 6.02], [-2.018, 8.522, 7.988], [-4.036, 9.911, 7.988], [-4.015, 4.241, 8.0], [-2.0, 2.858, 8.022], [0.016, 4.275, 8.069], [-6.031, 8.489, 8.082], [-0.033, 0.0, 9.949], [-2.051, 7.066, 9.944], [-4.014, 5.588, 10.024], [-1.98, 1.484, 10.055], [0.009, 5.751, 10.058], [-6.016, 7.018, 10.096], [-2.023, 8.514, 11.918], [-3.885, 10.121, 12.036], [-1.997, 2.93, 12.1], [-4.06, 4.293, 12.137], [-0.091, 4.547, 12.244], [-6.144, 7.442, 12.597], [2.124, 4.095, 13.36], [-2.182, 6.857, 13.74], [2.143, 6.699, 13.803], [-4.476, 6.038, 13.83], [-7.484, 5.901, 13.986], [-0.384, 2.887, 14.409], [-0.116, 5.748, 14.45], [-2.04, 9.225, 14.831], [-4.38, 8.4, 14.838], [-0.201, 7.917, 15.895], [-5.787, 5.943, 15.959], [1.092, 4.009, 16.02], [-0.511, 1.467, 16.87], [-4.237, 4.367, 17.052], [-1.716, 5.182, 17.012], [-5.485, 8.114, 17.096], [0.981, 6.172, 17.129], [-2.981, 9.028, 17.342], [-6.423, 5.803, 18.434], [-1.022, 7.563, 18.48], [0.298, 3.724, 18.459], [-2.334, 2.863, 18.554], [3.004, 4.851, 18.547], [-3.641, 6.611, 18.608], [-0.322, 1.473, 19.937], [-1.629, 5.217, 19.943], [-2.993, 9.04, 20.021], [1.006, 6.18, 19.992], [-4.363, 4.281, 19.95], [-5.654, 8.097, 19.997], [0.375, 3.818, 21.393], [-0.99, 7.585, 21.397], [-6.333, 5.742, 21.389], [3.031, 4.772, 21.429], [-2.349, 2.898, 21.4], [-3.664, 6.646, 21.446], [1.071, 6.214, 22.836], [-4.404, 4.286, 22.837], [-5.665, 8.082, 22.897], [-1.656, 5.231, 22.771], [-3.0, 9.024, 22.816], [-0.307, 1.476, 22.748]]}}, {"contact_face": "(100)", "contact_strains_percent": [6.0, -0.0], "area_angstrom2": 68.3, "formula": "Ge76In12Pt46", "electron_barrier_eV": 0.58, "hole_barrier_eV": 0.07, "interface_energy_J_per_m2": -0.23, "rough_electron_barriers_at_the_semiconductors_upper_and_lower_faces_from_the_field_in_its_middle_eV": [0.66, 0.5], "depth_of_the_deepest_atom_whose_bonding_differs_from_the_bulks_angstrom": 4.0, "k_mesh": [6, 2, 1], "largest_force_eV_per_angstrom": 0.056, "relaxation_settled": true, "thickest_mixed_layer_angstrom": 3.5, "contact_atoms": 58, "contact_atoms_over_3.6_angstrom_from_the_semiconductors": 27, "structure_from_the_learned_potential": {"lattice_angstrom": [[0.0, 5.676, 0.0], [-12.04, 0.0, 0.0], [4.022, 2.516, 39.061]], "species": ["Pt", "In", "Pt", "Pt", "In", "In", "In", "Pt", "Pt", "Pt", "Pt", "Pt", "Pt", "Pt", "Pt", "Pt", "Ge", "Ge", "Ge", "Ge", "Ge", "Ge", "Ge", "Ge", "Ge", "Ge", "Ge", "Ge", "Ge", "Ge", "Ge", "Ge", "Ge", "Ge", "Ge", "Ge", "Ge", "Ge", "Ge", "Ge", "Ge", "Ge", "Ge", "Ge", "Ge", "Ge", "Ge", "Ge", "Ge", "Ge", "Ge", "Ge", "Ge", "Ge", "Ge", "Ge", "Ge", "Ge", "Ge", "Ge", "Ge", "Ge", "Ge", "Ge", "Ge", "Ge", "Ge", "Ge", "Ge", "Ge", "Ge", "Ge", "Ge", "Ge", "Ge", "Ge", "Ge", "Ge", "Ge", "Ge", "Ge", "Ge", "Ge", "Ge", "Ge", "Ge", "Pt", "Pt", "Pt", "Ge", "Ge", "Pt", "Pt", "Pt", "Pt", "Ge", "Ge", "Ge", "Pt", "Pt", "Pt", "Ge", "Pt", "In", "In", "Pt", "Pt", "In", "Pt", "In", "Pt", "Pt", "Pt", "Pt", "Pt", "Pt", "Pt", "Pt", "In", "In", "In", "In", "Pt", "Pt", "Pt", "Pt", "Pt", "Pt", "Pt", "Pt", "Pt", "Pt", "Pt", "Pt"], "cartesian_positions_angstrom": [[-3.938, 4.766, -16.173], [-3.935, 1.94, -16.124], [-7.095, 1.935, -15.922], [-0.926, 1.93, -15.98], [-7.095, 4.751, -15.896], [-0.94, 4.752, -15.96], [-10.059, 1.909, -15.834], [-10.051, 4.728, -15.682], [-5.392, 0.502, -14.148], [-2.586, 0.5, -14.109], [-5.384, 3.364, -14.099], [-2.597, 3.37, -14.072], [-8.281, 0.496, -13.76], [-11.78, 0.498, -13.777], [-11.806, 3.276, -13.738], [-8.255, 3.27, -13.719], [-4.006, 4.804, -12.621], [-10.03, 1.889, -12.558], [-6.548, 1.914, -12.538], [-1.447, 1.925, -12.504], [-11.236, 4.713, -11.905], [-8.81, 4.709, -11.888], [-4.012, 5.641, -10.236], [-6.04, 1.395, -10.147], [-1.98, 1.392, -10.133], [-10.035, 1.478, -10.008], [-12.03, 5.687, -9.85], [-8.033, 5.697, -9.842], [-5.989, 2.815, -8.093], [-2.033, 2.817, -8.088], [-4.012, 4.297, -8.118], [-10.032, 2.868, -8.004], [-0.015, 4.212, -7.953], [-8.005, 4.211, -7.953], [-2.007, 1.419, -6.02], [-10.033, 1.419, -6.02], [-6.02, 1.419, -6.02], [0.0, 0.0, -6.02], [-8.027, 0.0, -6.02], [-4.013, 0.0, -6.02], [0.0, 4.257, -4.013], [-8.027, 4.257, -4.013], [-4.013, 4.257, -4.013], [-10.033, 2.838, -4.013], [-6.02, 2.838, -4.013], [-2.007, 2.838, -4.013], [-10.033, 1.419, -2.007], [-6.02, 1.419, -2.007], [-2.007, 1.419, -2.007], [-8.027, 0.0, -2.007], [-4.013, 0.0, -2.007], [0.0, 0.0, -2.007], [-8.027, 4.257, 0.0], [-4.013, 4.257, 0.0], [0.0, 4.257, 0.0], [-6.02, 2.838, 0.0], [-2.007, 2.838, 0.0], [-10.033, 2.838, 0.0], [-6.02, 1.419, 2.007], [-2.007, 1.419, 2.007], [-10.033, 1.419, 2.007], [-4.013, 0.0, 2.007], [0.0, 0.0, 2.007], [-8.027, 0.0, 2.007], [-4.013, 4.257, 4.013], [0.0, 4.257, 4.013], [-8.027, 4.257, 4.013], [-2.007, 2.838, 4.013], [-10.033, 2.838, 4.013], [-6.02, 2.838, 4.013], [-2.007, 1.419, 6.02], [-10.033, 1.419, 6.02], [-6.02, 1.419, 6.02], [0.0, 0.0, 6.02], [-8.027, 0.0, 6.02], [-4.013, 0.0, 6.02], [-9.982, 2.855, 7.974], [-2.085, 2.974, 7.971], [-5.978, 2.831, 7.992], [-7.96, 4.25, 8.071], [0.021, 4.262, 8.093], [-4.07, 4.398, 8.152], [-9.821, 1.199, 9.779], [-6.06, 1.275, 9.92], [-2.114, 1.441, 9.936], [-0.026, 0.141, 10.075], [-7.916, 5.294, 10.248], [-4.002, -0.086, 10.275], [-1.636, 3.843, 10.55], [-9.725, 3.774, 11.165], [-5.781, 4.315, 11.426], [-8.452, 1.8, 11.768], [-5.646, 2.034, 12.187], [-2.814, 1.939, 12.283], [-11.725, 4.741, 12.336], [-2.264, 4.26, 12.903], [-0.575, 1.319, 13.125], [-9.693, 0.12, 13.292], [-7.176, 5.404, 13.216], [-4.312, -0.104, 13.211], [-10.482, 2.496, 13.577], [-7.57, 3.036, 13.68], [-6.076, 1.692, 15.119], [-3.076, 1.617, 15.178], [-11.996, 4.391, 15.281], [-9.036, 4.45, 15.35], [-2.784, 4.414, 15.33], [-5.665, 4.476, 15.341], [-0.203, 1.573, 15.523], [-9.094, 1.556, 15.754], [-10.629, 3.047, 17.403], [-7.303, 0.157, 17.227], [-4.435, 3.006, 17.248], [-1.549, 0.174, 17.38], [-7.344, 3.047, 17.238], [-4.403, 0.23, 17.247], [-1.562, 3.037, 17.387], [-10.674, 0.127, 17.405], [-8.892, 1.596, 19.136], [-5.942, 4.44, 19.243], [-3.056, 1.612, 19.285], [-12.11, 4.434, 19.354], [-8.877, 4.44, 19.15], [-5.947, 1.603, 19.236], [-3.085, 4.447, 19.289], [-12.088, 1.614, 19.333], [-10.362, 3.019, 21.071], [-7.442, 0.186, 21.183], [-4.582, 3.007, 21.272], [-1.611, 0.188, 21.202], [-7.442, 3.008, 21.193], [-4.58, 0.186, 21.26], [-1.619, 3.024, 21.216], [-10.37, 0.184, 21.062]]}, "structure_relaxed_in_r2scan": {"lattice_angstrom": [[0.0, 5.676, 0.0], [-12.04, 0.0, 0.0], [4.006, 2.501, 38.973]], "species": ["Pt", "In", "Pt", "Pt", "In", "In", "In", "Pt", "Pt", "Pt", "Pt", "Pt", "Pt", "Pt", "Pt", "Pt", "Ge", "Ge", "Ge", "Ge", "Ge", "Ge", "Ge", "Ge", "Ge", "Ge", "Ge", "Ge", "Ge", "Ge", "Ge", "Ge", "Ge", "Ge", "Ge", "Ge", "Ge", "Ge", "Ge", "Ge", "Ge", "Ge", "Ge", "Ge", "Ge", "Ge", "Ge", "Ge", "Ge", "Ge", "Ge", "Ge", "Ge", "Ge", "Ge", "Ge", "Ge", "Ge", "Ge", "Ge", "Ge", "Ge", "Ge", "Ge", "Ge", "Ge", "Ge", "Ge", "Ge", "Ge", "Ge", "Ge", "Ge", "Ge", "Ge", "Ge", "Ge", "Ge", "Ge", "Ge", "Ge", "Ge", "Ge", "Ge", "Ge", "Ge", "Pt", "Pt", "Pt", "Ge", "Ge", "Pt", "Pt", "Pt", "Pt", "Ge", "Ge", "Ge", "Pt", "Pt", "Pt", "Ge", "Pt", "In", "In", "Pt", "Pt", "In", "Pt", "In", "Pt", "Pt", "Pt", "Pt", "Pt", "Pt", "Pt", "Pt", "In", "In", "In", "In", "Pt", "Pt", "Pt", "Pt", "Pt", "Pt", "Pt", "Pt", "Pt", "Pt", "Pt", "Pt"], "cartesian_positions_angstrom": [[-3.949, 4.766, -16.156], [-3.939, 1.939, -16.072], [-7.092, 1.935, -15.908], [-0.928, 1.935, -15.954], [-7.09, 4.754, -15.854], [-0.953, 4.755, -15.919], [-10.048, 1.899, -15.771], [-10.056, 4.717, -15.671], [-5.386, 0.508, -14.127], [-2.585, 0.504, -14.095], [-5.375, 3.373, -14.086], [-2.606, 3.371, -14.056], [-8.274, 0.514, -13.717], [-11.78, 0.512, -13.736], [-11.808, 3.273, -13.706], [-8.242, 3.27, -13.685], [-4.002, 4.804, -12.609], [-10.028, 1.911, -12.546], [-6.498, 1.932, -12.515], [-1.486, 1.938, -12.486], [-11.255, 4.71, -11.885], [-8.807, 4.706, -11.871], [-4.009, 5.636, -10.212], [-6.037, 1.398, -10.117], [-1.976, 1.395, -10.104], [-10.032, 1.478, -10.016], [-12.035, 5.69, -9.836], [-8.023, 5.699, -9.833], [-5.99, 2.827, -8.078], [-2.029, 2.828, -8.072], [-4.01, 4.292, -8.103], [-10.029, 2.858, -8.003], [-0.006, 4.211, -7.948], [-8.012, 4.212, -7.949], [-2.007, 1.419, -6.02], [-10.033, 1.419, -6.02], [-6.02, 1.419, -6.02], [0.0, 0.0, -6.02], [-8.027, 0.0, -6.02], [-4.013, 0.0, -6.02], [0.0, 4.257, -4.013], [-8.027, 4.257, -4.013], [-4.013, 4.257, -4.013], [-10.033, 2.838, -4.013], [-6.02, 2.838, -4.013], [-2.007, 2.838, -4.013], [-10.033, 1.419, -2.007], [-6.02, 1.419, -2.007], [-2.007, 1.419, -2.007], [-8.027, 0.0, -2.007], [-4.013, 0.0, -2.007], [0.0, 0.0, -2.007], [-8.027, 4.257, 0.0], [-4.013, 4.257, 0.0], [0.0, 4.257, 0.0], [-6.02, 2.838, 0.0], [-2.007, 2.838, 0.0], [-10.033, 2.838, 0.0], [-6.02, 1.419, 2.007], [-2.007, 1.419, 2.007], [-10.033, 1.419, 2.007], [-4.013, 0.0, 2.007], [0.0, 0.0, 2.007], [-8.027, 0.0, 2.007], [-4.013, 4.257, 4.013], [0.0, 4.257, 4.013], [-8.027, 4.257, 4.013], [-2.007, 2.838, 4.013], [-10.033, 2.838, 4.013], [-6.02, 2.838, 4.013], [-2.007, 1.419, 6.02], [-10.033, 1.419, 6.02], [-6.02, 1.419, 6.02], [0.0, 0.0, 6.02], [-8.027, 0.0, 6.02], [-4.013, 0.0, 6.02], [-9.96, 2.855, 7.981], [-2.054, 2.974, 7.994], [-5.968, 2.855, 7.971], [-7.957, 4.29, 8.089], [0.055, 4.267, 8.066], [-4.046, 4.397, 8.133], [-9.782, 1.211, 9.801], [-5.979, 1.301, 9.897], [-2.094, 1.403, 9.954], [0.01, 0.108, 10.05], [-7.848, 5.378, 10.248], [-3.991, -0.108, 10.248], [-1.611, 3.779, 10.576], [-9.579, 3.913, 11.315], [-5.739, 4.29, 11.432], [-8.497, 1.826, 11.836], [-5.671, 2.019, 12.183], [-2.819, 1.935, 12.307], [-11.767, 4.762, 12.359], [-2.266, 4.264, 12.91], [-0.596, 1.309, 13.163], [-9.723, 0.14, 13.325], [-7.187, 5.451, 13.162], [-4.316, -0.091, 13.223], [-10.53, 2.541, 13.618], [-7.575, 3.072, 13.741], [-6.094, 1.664, 15.124], [-3.051, 1.603, 15.24], [-12.052, 4.391, 15.365], [-9.088, 4.451, 15.376], [-2.837, 4.391, 15.306], [-5.708, 4.488, 15.361], [-0.172, 1.552, 15.536], [-9.111, 1.554, 15.787], [-10.64, 3.048, 17.422], [-7.335, 0.144, 17.258], [-4.471, 2.98, 17.25], [-1.567, 0.156, 17.375], [-7.357, 3.047, 17.232], [-4.435, 0.218, 17.253], [-1.604, 3.013, 17.372], [-10.652, 0.113, 17.438], [-8.908, 1.589, 19.162], [-5.961, 4.419, 19.244], [-3.063, 1.596, 19.286], [-12.138, 4.424, 19.344], [-8.887, 4.418, 19.152], [-5.971, 1.587, 19.219], [-3.112, 4.433, 19.258], [-12.089, 1.608, 19.294], [-10.392, 3.009, 21.038], [-7.45, 0.168, 21.155], [-4.598, 2.993, 21.231], [-1.62, 0.179, 21.152], [-7.449, 2.998, 21.169], [-4.602, 0.172, 21.216], [-1.626, 3.013, 21.167], [-10.399, 0.17, 21.022]]}}, {"contact_face": "(110)", "contact_strains_percent": [-0.0, -0.0], "area_angstrom2": 45.6, "formula": "Ge51In9Pt31", "electron_barrier_eV": 0.68, "hole_barrier_eV": -0.02, "interface_energy_J_per_m2": 0.13, "depth_of_the_deepest_atom_whose_bonding_differs_from_the_bulks_angstrom": 3.8, "k_mesh": [4, 4, 1], "largest_force_eV_per_angstrom": 0.049, "relaxation_settled": true, "thickest_mixed_layer_angstrom": 4.9, "contact_atoms": 40, "contact_atoms_over_3.6_angstrom_from_the_semiconductors": 19, "structure_from_the_learned_potential": {"lattice_angstrom": [[4.013, 5.676, 0.0], [-4.013, 5.676, 0.0], [0.9, -1.517, 39.587]], "species": ["Pt", "Pt", "Pt", "Pt", "In", "In", "Pt", "Ge", "Ge", "Pt", "Pt", "Pt", "Pt", "Ge", "Ge", "Ge", "Ge", "Pt", "Ge", "Pt", "Ge", "Ge", "Ge", "Ge", "Ge", "Ge", "Ge", "Ge", "Ge", "Ge", "Ge", "Ge", "Ge", "Ge", "Ge", "Ge", "Ge", "Ge", "Ge", "Ge", "Ge", "Ge", "Ge", "Ge", "Ge", "Ge", "Ge", "Ge", "Ge", "Ge", "Ge", "Ge", "Ge", "Ge", "Ge", "Ge", "Ge", "Ge", "Ge", "Ge", "Ge", "Pt", "Pt", "Ge", "Ge", "In", "Ge", "Pt", "Pt", "Pt", "Pt", "In", "In", "Pt", "Pt", "Pt", "Pt", "Pt", "Pt", "Pt", "Pt", "In", "In", "Pt", "Pt", "Pt", "Pt", "Pt", "Pt", "In", "In"], "cartesian_positions_angstrom": [[3.186, 7.672, -17.719], [3.236, 4.787, -17.717], [-0.928, 4.801, -17.661], [-0.854, 7.636, -17.662], [1.148, 9.056, -16.293], [1.14, 3.467, -16.415], [1.291, 6.229, -16.207], [3.644, 6.182, -15.702], [-1.115, 6.104, -15.542], [1.254, 1.834, -14.339], [0.79, 10.411, -13.788], [0.474, 7.614, -13.931], [0.276, 4.75, -13.831], [2.551, 3.829, -13.422], [-1.32, 2.932, -13.179], [0.636, 0.852, -12.066], [0.683, 6.207, -11.713], [-1.284, 7.857, -11.572], [0.682, 3.661, -10.759], [2.686, 7.645, -10.765], [0.719, 9.322, -11.16], [-1.533, 6.578, -9.451], [4.143, 5.774, -9.669], [-0.192, 4.468, -8.214], [2.05, 8.374, -8.282], [-0.026, 9.776, -7.899], [1.909, 2.849, -8.003], [-2.007, 7.095, -6.02], [2.007, 7.095, -6.02], [-4.013, 5.676, -6.02], [0.0, 5.676, -6.02], [0.0, 9.932, -4.013], [0.0, 4.257, -4.013], [-2.007, 8.514, -4.013], [-2.007, 2.838, -4.013], [-2.007, 7.095, -2.007], [2.007, 7.095, -2.007], [-4.013, 5.676, -2.007], [0.0, 5.676, -2.007], [0.0, 9.932, 0.0], [0.0, 4.257, 0.0], [-2.007, 8.514, 0.0], [-2.007, 2.838, 0.0], [-2.007, 7.095, 2.007], [2.007, 7.095, 2.007], [-4.013, 5.676, 2.007], [0.0, 5.676, 2.007], [0.0, 9.932, 4.013], [0.0, 4.257, 4.013], [-2.007, 8.514, 4.013], [-2.007, 2.838, 4.013], [-2.007, 7.095, 6.02], [2.007, 7.095, 6.02], [-4.013, 5.676, 6.02], [0.0, 5.676, 6.02], [0.259, 4.574, 8.279], [-0.096, 10.241, 8.296], [2.117, 2.851, 8.016], [-2.138, 6.918, 9.877], [1.284, 7.733, 8.363], [-0.545, 2.06, 9.605], [-1.916, 4.442, 9.62], [2.012, 5.633, 9.822], [0.105, 4.786, 11.254], [-0.021, 10.426, 11.242], [2.018, 7.504, 11.989], [-1.954, 7.575, 12.281], [0.146, 3.269, 13.205], [-0.068, 6.163, 13.289], [-0.036, 8.934, 13.191], [0.168, 11.823, 13.284], [2.057, 4.759, 14.664], [-1.953, 4.661, 14.669], [2.066, 7.555, 14.728], [-1.957, 7.579, 14.866], [0.039, 3.318, 16.152], [0.064, 8.999, 16.138], [0.059, 6.128, 16.164], [0.044, 11.805, 16.163], [-1.954, 4.727, 17.575], [2.056, 4.715, 17.563], [2.057, 7.568, 17.58], [-1.954, 7.558, 17.623], [0.029, 11.807, 19.0], [0.073, 6.131, 19.009], [0.056, 3.308, 19.012], [0.046, 8.986, 18.993], [2.054, 7.576, 20.428], [-1.949, 7.54, 20.422], [2.051, 4.709, 20.448], [-1.944, 4.736, 20.449]]}, "structure_relaxed_in_r2scan": {"lattice_angstrom": [[4.013, 5.676, 0.0], [-4.013, 5.676, 0.0], [0.905, -1.535, 39.574]], "species": ["Pt", "Pt", "Pt", "Pt", "In", "In", "Pt", "Ge", "Ge", "Pt", "Pt", "Pt", "Pt", "Ge", "Ge", "Ge", "Ge", "Pt", "Ge", "Pt", "Ge", "Ge", "Ge", "Ge", "Ge", "Ge", "Ge", "Ge", "Ge", "Ge", "Ge", "Ge", "Ge", "Ge", "Ge", "Ge", "Ge", "Ge", "Ge", "Ge", "Ge", "Ge", "Ge", "Ge", "Ge", "Ge", "Ge", "Ge", "Ge", "Ge", "Ge", "Ge", "Ge", "Ge", "Ge", "Ge", "Ge", "Ge", "Ge", "Ge", "Ge", "Pt", "Pt", "Ge", "Ge", "In", "Ge", "Pt", "Pt", "Pt", "Pt", "In", "In", "Pt", "Pt", "Pt", "Pt", "Pt", "Pt", "Pt", "Pt", "In", "In", "Pt", "Pt", "Pt", "Pt", "Pt", "Pt", "In", "In"], "cartesian_positions_angstrom": [[3.152, 7.666, -17.698], [3.196, 4.814, -17.72], [-0.958, 4.819, -17.629], [-0.881, 7.639, -17.657], [1.108, 9.057, -16.281], [1.128, 3.477, -16.433], [1.254, 6.243, -16.162], [3.598, 6.171, -15.659], [-1.127, 6.084, -15.483], [1.242, 1.858, -14.363], [0.783, 10.453, -13.837], [0.534, 7.644, -13.872], [0.302, 4.781, -13.772], [2.573, 3.801, -13.396], [-1.266, 2.956, -13.146], [0.706, 0.858, -12.059], [0.728, 6.196, -11.698], [-1.231, 7.852, -11.516], [0.717, 3.675, -10.713], [2.726, 7.633, -10.732], [0.761, 9.34, -11.166], [-1.524, 6.582, -9.385], [4.173, 5.77, -9.62], [-0.244, 4.467, -8.202], [2.039, 8.343, -8.275], [-0.03, 9.754, -7.894], [1.892, 2.886, -7.974], [-2.007, 7.095, -6.02], [2.007, 7.095, -6.02], [-4.013, 5.676, -6.02], [0.0, 5.676, -6.02], [0.0, 9.932, -4.013], [0.0, 4.257, -4.013], [-2.007, 8.514, -4.013], [-2.007, 2.838, -4.013], [-2.007, 7.095, -2.007], [2.007, 7.095, -2.007], [-4.013, 5.676, -2.007], [0.0, 5.676, -2.007], [0.0, 9.932, 0.0], [0.0, 4.257, 0.0], [-2.007, 8.514, 0.0], [-2.007, 2.838, 0.0], [-2.007, 7.095, 2.007], [2.007, 7.095, 2.007], [-4.013, 5.676, 2.007], [0.0, 5.676, 2.007], [0.0, 9.932, 4.013], [0.0, 4.257, 4.013], [-2.007, 8.514, 4.013], [-2.007, 2.838, 4.013], [-2.007, 7.095, 6.02], [2.007, 7.095, 6.02], [-4.013, 5.676, 6.02], [0.0, 5.676, 6.02], [0.255, 4.588, 8.239], [-0.157, 10.217, 8.283], [2.055, 2.847, 7.98], [-2.128, 6.904, 9.821], [1.364, 7.834, 8.336], [-0.52, 2.077, 9.726], [-1.912, 4.4, 9.563], [1.934, 5.74, 9.828], [0.124, 4.723, 11.25], [-0.058, 10.358, 11.218], [1.97, 7.524, 12.052], [-1.979, 7.533, 12.226], [0.137, 3.226, 13.204], [-0.1, 6.133, 13.25], [-0.101, 8.917, 13.207], [0.141, 11.786, 13.243], [2.025, 4.739, 14.643], [-1.976, 4.628, 14.642], [2.046, 7.526, 14.793], [-1.996, 7.535, 14.886], [0.023, 3.292, 16.151], [0.033, 8.97, 16.126], [0.02, 6.099, 16.148], [0.026, 11.77, 16.152], [-1.976, 4.697, 17.573], [2.03, 4.7, 17.551], [2.036, 7.541, 17.592], [-1.981, 7.539, 17.617], [0.004, 11.794, 19.018], [0.048, 6.112, 19.012], [0.037, 3.298, 19.03], [0.026, 8.972, 18.996], [2.032, 7.578, 20.423], [-1.974, 7.514, 20.396], [2.02, 4.695, 20.453], [-1.966, 4.724, 20.455]]}}], "notes_on_the_results": {"notes": ["at hole barriers under 0.02 eV the Fermi level is inside r²SCAN's own valence band, whose holes may hold the barrier up", "in all of its cells the two crystals have mixed, so the interface isn't abrupt: the barrier there is that of the mixed layer found, and not of the contact's own crystal and face, and the interface energy includes the heat of that reaction, as far as this thin cell and short search let it go", "the search could add or remove atoms at the chemical potentials given, as if from a reservoir, and the interface energy includes what that gained; had the two crystals been their only source, with pure elements left over, the same cells would give 0.18 J/m², or less if those elements reacted in turn"]}, "run_times": ["structure search with the learned potential PET-MAD, 4 runs (91 to 146 atoms): 496 to 934 s each on 16 vCPUs (AMD EPYC, Intel Xeon).", "r²SCAN relaxation in our DFT code, 3 runs (91 to 146 atoms): 215 to 316 s each on 16 vCPUs (Intel Xeon).", "r²SCAN single point in our DFT code (146 atoms): 731 s on 60 vCPUs (Intel Xeon).", "r²SCAN single point in our DFT code, 2 runs (91 to 134 atoms): 182 to 191 s each on 16 vCPUs (AMD EPYC)."]}